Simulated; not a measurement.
{"formula": "Au2ZnGa8", "space_group": "C2/m", "property": "Bader charges", "method": {"name": "r²SCAN, with Bader's analysis of the density", "program": "our DFT code", "known_error": "In our tests on over 100 crystals, our DFT code's and VASP's mean charges of an element differed by 0.01 e in the median, and by about 0.3 e at most, in perchlorates, where our DFT code's match a calculation with all the electrons."}, "notes": ["Sites are numbered by element in the order of the structure's list, and are given only where an element's atoms differ by 0.05 e or more.", "A Bader charge is not an oxidation state: in a salt it's usually smaller, and in an alloy it also counts how the atoms share the space.", "Our own script averages the atoms' charges, and gives any maximum of the density on a bond between two like atoms of a non-metal or metalloid to those atoms.", "Electrons between the atoms, as in an electride, count as an atom's unless the density has a maximum there.", "The values leave out spin–orbit coupling."], "structure": {"cell": {"a": 10.988, "b": 8.3, "c": 4.604, "beta": 100.45}, "sites": [["Au", "4i", 0.1335, 0, 0.5817], ["Zn", "2a", 0, 0, 0], ["Ga", "4i", 0.2496, 0, 0.1406], ["Ga", "4i", 0.3766, 0, 0.6961], ["Ga", "8j", 0.0678, 0.2887, 0.78]], "relaxed_in": "r²SCAN", "starting_structure": "a calculated one from the Alexandria database"}, "values": {"mean_charges_e": {"Au": -0.75, "Zn": 0.34, "Ga": 0.15}, "charges_of_unlike_sites_e": {"Ga1": 0.21, "Ga2": 0.22, "Ga3": 0.07}, "mean_basin_volumes_Å3": {"Au": 24.1, "Zn": 13.2, "Ga": 18.1}}, "ground_state": {"method": "r²SCAN", "program": "our DFT code", "energy_above_hull_meV_per_atom": 122, "magnetic_order": "none"}, "run_times": {"this_property": ["Our DFT code, r²SCAN single point with Bader charges (11 atoms, 441 k-points): 27 s on 16 vCPUs (Intel Xeon)."]}}